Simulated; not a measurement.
{"formula": "Cs2NpO2(SO4)2", "space_group": "P2_1/c", "property": "relaxed structure and formation energy", "method": {"name": "r²SCAN+U (U = 1 eV on Np)", "program": "dft", "known_error": "On 18 oxides and halides of Np and Pu in our tests, each left out of the fit of its elements' energies, it missed measured formation enthalpies by 0.04 eV per atom on average, but, partly against estimated enthalpies, it put some halides 0.05 to 0.27 too low."}, "notes": ["A learned potential took the relaxation's first steps, and DFT finished it. No distortion of lower symmetry was looked for, except any that an order of spins or orbitals brings, so the crystal may be unstable against one.", "The values with spin–orbit coupling rest on a further run, with no atom moved and the spins started along c. All the others leave it out.", "The hull is built from a list of measured and predicted phases of these elements, in the same method. Most of those were relaxed by a learned potential and then loosely by DFT, which in a few left the potential's cell as it was.", "The energies of the metals with a U, and of O₂, F₂ and Cl₂, each have a shift that is fitted to measured formation enthalpies.", "A label such as Cs1 counts that element's sites, in the structure's order.", "The formation energy is relative to bcc Cs, Np's fitted energy, orthorhombic S₈ and O₂'s fitted energy.", "Our list of phases has no other structure of this formula, so none was compared.", "The moments on neptunium are the spins alone, without the orbital moment, which opposes the spin and is usually as large or larger. The real moments on neptunium, and their order, may be quite different, or they may vanish.", "Neptunium has no stable isotope, so this crystal is radioactive.", "The formation energy isn't corrected for spin–orbit coupling.", "In our tests on NpO₂ and PuO₂, the gap in r²SCAN+U was 0.9 to 1.4 eV too narrow (against the measured gaps in McCleskey et al., J. Appl. Phys. 113, 013515, 2013).", "With spin–orbit coupling a gap in r²SCAN+U is usually too narrow, so it needn't be nearer the real one than the gap without.", "r²SCAN+U can choose the wrong magnetic order, or give one to a crystal that really has none."], "caution": "Some of these results are doubtful; see the notes after them.", "structure": {"cell": {"a": 10.8, "b": 9.041, "c": 13.041, "beta": 120.97}, "sites": [["Cs", "4e", 0.2117, 0.0991, 0.4312], ["Cs", "4e", 0.2696, 0.5756, 0.3007], ["Np", "4e", 0.2811, 0.0086, 0.1409], ["S", "4e", 0.0239, 0.7447, 0.4389], ["S", "4e", 0.4849, 0.6869, 0.1402], ["O", "4e", 0.0195, 0.2022, 0.6804], ["O", "4e", 0.0938, 0.6439, 0.0318], ["O", "4e", 0.1058, 0.1877, 0.058], ["O", "4e", 0.1232, 0.6133, 0.4666], ["O", "4e", 0.202, 0.5675, 0.7178], ["O", "4e", 0.3596, 0.0838, 0.0622], ["O", "4e", 0.3587, 0.2242, 0.2823], ["O", "4e", 0.4003, 0.7141, 0.6735], ["O", "4e", 0.4346, 0.6978, 0.014], ["O", "4e", 0.4727, 0.5335, 0.1768]], "relaxed_in": "r²SCAN+U (U = 1 eV on Np)", "before_relaxation": {"source": "a calculated one from the Materials Project", "space_group": "P2_1/c", "cell": {"a": 11.046, "b": 9.158, "c": 13.228, "beta": 121.35}, "sites": [["Cs", "4e", 0.2117, 0.0999, 0.4325], ["Cs", "4e", 0.2696, 0.5767, 0.3013], ["Np", "4e", 0.2825, 0.0084, 0.1425], ["S", "4e", 0.0228, 0.7411, 0.438], ["S", "4e", 0.4855, 0.6899, 0.14], ["O", "4e", 0.0172, 0.2094, 0.6808], ["O", "4e", 0.088, 0.6458, 0.0289], ["O", "4e", 0.1069, 0.1832, 0.0622], ["O", "4e", 0.1238, 0.6116, 0.4705], ["O", "4e", 0.2079, 0.5695, 0.7228], ["O", "4e", 0.3569, 0.0856, 0.061], ["O", "4e", 0.3596, 0.2257, 0.2824], ["O", "4e", 0.4024, 0.7098, 0.6723], ["O", "4e", 0.435, 0.7002, 0.0144], ["O", "4e", 0.4724, 0.5378, 0.1766]]}}, "values": {"formation_energy_eV_per_atom": -2.239, "energy_above_hull_meV_per_atom": 0, "band_gap_eV": 1.99, "gap_is_direct": true, "least_direct_gap_eV": 1.99, "density_g_per_cm3": 4.42, "volume_Å3_per_atom": 18.2, "magnetic_order": "ferromagnetic", "kind_of_order_is_decided_in_this_method": false, "net_moment_μB_per_formula_unit": 1.0, "band_gap_with_spin_orbit_eV": 1.62, "dimensions_of_bonding": 3, "is_polar": false, "nearest_neighbours_Å": {"S–O": 1.45, "Np–O": 1.76, "Cs–O": 3.07}, "neighbours": {"Cs1": "11 O at 3.12 to 3.62 Å [3 more O at 4.31 to 4.43 Å]", "Cs2": "11 O at 3.07 to 3.83 Å [1 more O at 4.29 Å]", "Np": "7 O (2 at 1.76 to 1.77 and 5 at 2.30 to 2.51 Å, the nearest two 179° apart)", "S1 and S2": "4 O at 1.45 to 1.51 Å", "O1": "1 S at 1.46 Å and 4 Cs at 3.35 to 3.83 Å", "O2": "1 S at 1.45 Å and 3 Cs (1 at 3.07, 1 at 3.14 and 1 at 3.60 Å)", "O3, O4 and O8": "1 S at 1.49 to 1.51 Å, 1 Np at 2.30 to 2.31 Å and 1 Cs at 3.12 to 3.29 Å", "O5": "1 Np at 1.76 Å and 2 Cs at 3.12 and 3.36 Å", "O6": "1 Np at 1.77 Å and 3 Cs (1 at 3.30, 1 at 3.35 and 1 at 3.45 Å)", "O7 and O10": "1 S at 1.49 Å, 1 Np at 2.50 to 2.51 Å and 2 Cs at 3.22 to 3.36 Å", "O9": "1 S at 1.45 Å and 3 Cs (1 at 3.16, 1 at 3.39 and 1 at 3.62 Å)"}, "shortest_distances_of_other_pairs_Å": {"Cs–S": 3.81}, "lowest_mixture_of_other_formulas": [{"formula": "NpO2(SO4)", "space_group": "P2_1/c", "share_of_atoms": 0.533, "formation_energy_eV_per_atom": -2.234, "structure_is_by_analogy": true}, {"formula": "Cs2SO4", "space_group": "Pnma", "share_of_atoms": 0.467, "formation_energy_eV_per_atom": -2.128, "structure_is_from": "the Materials Project"}], "energy_above_that_mixture_meV_per_atom": -54}, "notes_on_the_results": {"notes": ["The lowest orders that were compared lie within 1 meV per magnetic atom of each other, so in this method the crystal would order only below about 10 K, if at all, unless other pairs of spins couple more strongly.", "Through its 7 O, Np shares an edge with 1 S, and corners with 3 S. Through its 4 O, S1 shares corners with 2 Np. Through its 4 O, S2 shares an edge with 1 Np, and a corner with 1 Np. That count leaves out Cs.", "The relaxed crystal is itself among the listed phases, one from the Materials Project, and the Materials Project or the COD lists a sample in its space group.", "The magnetic order is undecided, since the lowest states are too close to rank with confidence.", "Occupations of the f shells' natural orbitals, out of 1 for each spin, with U = 1 eV on Np: Np, majority 1.00, 0.64, 0.28 × 2, 0.13, 0.09, 0.03 and minority 0.60, 0.25 × 2, 0.11, 0.07, 0.03, 0.01. These 5f orbitals are found without spin–orbit coupling, which would mix them, so the real states are combinations of them.", "The electrons with a U may settle in several states, and this is the lowest that a search found in this cell.", "The band gap is direct, at the zone-boundary point k = (0, 0.5, 0.5). Both edges of the gap belong to the majority spin. The conduction bands are as low at Γ, to within 0.01 eV. Here k is in the reciprocal axes of the conventional cell.", "Its band edges weren't searched for again with spin–orbit coupling, so its gap with that may be too wide."]}, "run_times": {"relaxation_and_ground_state": ["The learned potential PET-OMat, first guess at the structure, which DFT may not use (60 atoms): 19 s on 4 vCPUs (AMD EPYC).", "r²SCAN+U single point, 25 runs: from 39 s (60 atoms, 6 k-points, spin-polarised, light settings) to 12 min (60 atoms, 36 k-points, spin-polarised) on 16 vCPUs (AMD EPYC), summing to 82 min.", "r²SCAN+U search for the lowest filling of the orbitals, 2 runs (60 atoms, 4 k-points, spin-polarised, light settings): 58 to 65 s each on 16 vCPUs (AMD EPYC).", "r²SCAN+U relaxation (60 atoms, 12 k-points, spin-polarised, 11 steps): 13 min on 16 vCPUs (AMD EPYC).", "r²SCAN+U single point with band energies, 3 runs (60 atoms, spin-polarised): from 2.5 min (8 k-points, bands at 17 k-points) to 6.5 min (36 k-points, bands at 51 k-points) on 16 vCPUs (AMD EPYC), summing to 15 min.", "r²SCAN+U+SOC single point with band energies (60 atoms, 8 k-points, bands at 17 k-points): 16 min on 32 vCPUs (Intel Xeon).", "Together these used 38 vCPU-hours."]}}